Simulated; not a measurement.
{"reaction": "Rh(OAc)3 + H2 → RhH(OAc)2 + AcOH", "what": "Exchange of OAc in tris(acetato)rhodium with H2, in the gas", "ligands": {"OAc": "acetato"}, "about": "Each species is calculated as one uncharged molecule in vacuum, in its lowest form found, whatever its form in a real solid, liquid or vapour. Molecules are chosen to fill series, and some have never been made.", "series": ["Exchange of X in RhX3 with H2, in the gas"], "method": {"program": "The DFT code, in Gaussian basis sets, with all electrons and scalar relativity (X2C).", "structures": "Shapes, conformers and spins were searched with the learned potential OrbMol-v2. The lowest few of each spin were then relaxed in PBE0-D3(BJ), which also gave the harmonic vibrations. That used x2c-TZVPPall on C and H, and the energies' basis on other atoms.", "energies": "Single points on those structures, each with a search for lower electronic states, in x2c-TZVPPall (quadruple zeta from K on) with added diffuse functions, and with no counterpoise correction. Open shells are unrestricted, and so is a singlet where that lowers it. Each species has the spin that is lowest in ωB97M-V, which is the main method. ωB97M(2) is a double hybrid. Its second-order term can fail badly for a partly filled d shell, above all in the first row.", "CCSD(T)": "On restricted Hartree–Fock orbitals, in x2c-TZVPPall, plus MP2's change on going to x2c-QZVPPall with added diffuse functions. Hf to Hg instead have cc-pwCVTZ-PP and cc-pwCVQZ-PP, with core potentials. The valence is correlated, with any shells just under it, and the rest is frozen. It isn't extrapolated to a complete basis.", "thermal_terms": "An ideal gas at 1 bar, of rigid rotors with PBE0-D3(BJ)'s unscaled harmonic vibrations. The entropy of modes under about 100 cm⁻¹ is damped by Grimme's formula. Only one conformer counts, so entropies and free energies of floppy molecules are rough. All the methods share these terms, and the spin–orbit shift.", "charges_and_bond_orders": "Intrinsic charges and spin populations come from the DFT code's own form of intrinsic atomic orbitals, and bond orders are Wiberg–Mayer indices in similar orbitals.", "spin_orbit_coupling": "Its shift is that of self-consistent two-component PBE0, in a triple-zeta basis with spin–orbit core potentials on heavy atoms. A light degenerate radical has its first-order lowering instead, and a free F, Cl or Br atom has its hydride's shift plus that lowering (an atom's from the DFT code's built-in PBE atom)."}, "check_against_measurements": "This reaction counts as unchecked, as the check had too few cases like it. On 30 measured exchange enthalpies (nearly all the mean, per ligand, of replacing all of a centre's halides, methyls or hydrides with HF or water), ωB97M-V is off by a mean of 5 kJ/mol (11%), and passes the marks that were set beforehand.", "check_of_the_search": "Of 139 random reactions that were searched again, with 2.5 times the effort and other random starts, 0 of 263 species and 2 of 32 saddles came out over 4 kJ/mol lower. The largest fall in a barrier was 41 kJ/mol (13%). The reaction enthalpies moved by a mean of 0.1 kJ/mol (0.04%). That leaves out 1 whose repeat hadn't ended.", "products_less_reactants": {"enthalpy_at_298_K_kJ_per_mol": {"ωB97M-V": 15.0, "PBE0-D3(BJ)": 11.2, "r²SCAN-D4": 39.2, "ωB97M(2)": 30.8, "CCSD(T)": 18.0}, "agreement": "The 5 values agree on its sign. They span 28 kJ/mol, or 187% of ωB97M-V's.", "its_parts_kJ_per_mol": {"ωB97M-V electronic energy": 1.1, "spin–orbit shift": 0.6, "PBE0-D3(BJ) zero-point energy": 18.9, "heating to 298 K": -5.6}, "PBE0-D3(BJ)_entropy_at_298_K_J_per_mol_K": 74, "ωB97M-V_Gibbs_energy_at_1_bar_kJ_per_mol": {"298 K": -7, "500 K": -22, "700 K": -36}, "D3(BJ)_dispersion's_part_of_PBE0's_value_kJ_per_mol": 8.5}, "barrier": {"path": "One step, in the reactant's spin, in which one molecule of the co-reactant binds to the centre, and passes a hydrogen to the leaving ligand's donor atom. No other mechanism was searched, and one may be faster. Oxidative addition followed by reductive elimination, a common path on a centre with d electrons to spare, wasn't searched.", "search": "It's the lowest found in 32 tries with the learned potential OrbMol-v2, refined in PBE0-D3(BJ). Only the potential's own saddle, which lies close by, was followed downhill to both sides.", "check_against_measurements": "This kind of step is unchecked, as the check had no such case. A check on 9 measured activation energies (of β-hydride elimination from alkyls of B, Al and Ga, and of the decay of SiH4, Si2H6 and GeH4) missed its marks, as only 5 gave a saddle in PBE0. With ωB97M-V added for such saddles, 9 of the same cases give one, and ωB97M-V is off by a mean of 10 kJ/mol (6.3%), and most on Si2H6, whose saddle lies under its products. Its changes between like molecules are 83% off, and too few are clear for a verdict.", "from_the_separate_reactants_to_the_saddle_without_tunnelling": {"enthalpy_at_298_K_kJ_per_mol": {"ωB97M-V": 70.9, "PBE0-D3(BJ)": 68.9, "r²SCAN-D4": 69.4, "ωB97M(2)": 76.0, "CCSD(T)": 75.9}, "agreement": "The 5 values agree on its sign. They span 7 kJ/mol, or 10% of ωB97M-V's.", "its_parts_kJ_per_mol": {"ωB97M-V electronic energy": 67.7, "spin–orbit shift": -0.4, "PBE0-D3(BJ) zero-point energy": 8.2, "heating to 298 K": -4.8}, "PBE0-D3(BJ)_entropy_at_298_K_J_per_mol_K": -88, "ωB97M-V_Gibbs_energy_at_1_bar_kJ_per_mol": {"298 K": 97, "500 K": 116, "700 K": 134}, "D3(BJ)_dispersion's_part_of_PBE0's_value_kJ_per_mol": -5.5}, "saddle_in_PBE0-D3(BJ)": {"imaginary_wavenumber_cm⁻¹": 346, "breaking": [{"bond": "H–H", "length_Å": 0.762, "order": 0.9}, {"bond": "Rh–O", "length_Å": 2.639, "order": 0.1}], "forming": [{"bond": "O–H", "length_Å": 2.089, "order": 0.0}, {"bond": "Rh–H", "length_Å": 2.282, "order": 0.04}], "moving_hydrogen's_intrinsic_charge_e": 0.03, "centre's_intrinsic_charge_e": 1.19, "atoms_Å": "Rh 0.000 0.000 0.000; O 1.814 -0.645 -0.798; C 1.681 0.208 -1.723; C 2.708 0.402 -2.776; O 0.623 0.911 -1.697; H 3.276 -0.515 -2.920; H 3.394 1.187 -2.450; H 2.240 0.721 -3.704; O -0.109 -0.800 1.891; C 0.594 0.162 2.300; C 1.005 0.328 3.713; O 0.958 0.999 1.405; H 0.935 1.377 3.998; H 0.382 -0.289 4.356; H 2.047 0.018 3.816; O -2.329 -0.233 -1.219; C -2.573 0.576 -0.326; C -3.929 1.178 -0.117; O -1.660 0.946 0.509; H -3.843 2.228 0.163; H -4.423 0.654 0.704; H -4.527 1.067 -1.018; H -0.190 -2.030 -1.026; H -0.863 -1.719 -1.203"}}, "rates": {"method": "Transition-state theory for this one path, with no tunnelling or recrossing, for a free precursor molecule in 100 Pa of the co-reactant. It's capped where the step or its reverse would outrun the collisions of hard spheres 5 Å across. Oxidative addition followed by reductive elimination, a common path on a centre with d electrons to spare, wasn't searched. It's the forward rate alone, in the high-pressure limit, so a small molecule at a reactor's pressure can be far slower, and a surface far faster. The rates aren't checked against measurements, and an error of 10 kJ/mol changes one 8-fold at 300 °C. The methods share their entropies, whose error can be tenfold too, and isn't in the spread.", "200 °C": {"log10_of_the_rate_per_s": {"ωB97M-V": -2.5, "PBE0-D3(BJ)": -2.3, "r²SCAN-D4": -2.3, "ωB97M(2)": -3.1, "CCSD(T)": -3.0}, "spread_across_methods_in_powers_of_ten": 0.8, "in_ωB97M-V": {"set_by": "the saddle", "ΔH_kJ_per_mol": 70, "log10_of_the_prefactor_of_exp(−ΔH/RT)_per_s": 5.3}}, "300 °C": {"log10_of_the_rate_per_s": {"ωB97M-V": -1.1, "PBE0-D3(BJ)": -0.9, "r²SCAN-D4": -0.9, "ωB97M(2)": -1.5, "CCSD(T)": -1.5}, "spread_across_methods_in_powers_of_ten": 0.6, "in_ωB97M-V": {"set_by": "the saddle", "ΔH_kJ_per_mol": 70, "log10_of_the_prefactor_of_exp(−ΔH/RT)_per_s": 5.3}}, "400 °C": {"log10_of_the_rate_per_s": {"ωB97M-V": -0.1, "PBE0-D3(BJ)": 0.1, "r²SCAN-D4": 0.0, "ωB97M(2)": -0.5, "CCSD(T)": -0.5}, "spread_across_methods_in_powers_of_ten": 0.6, "in_ωB97M-V": {"set_by": "the saddle", "ΔH_kJ_per_mol": 70, "log10_of_the_prefactor_of_exp(−ΔH/RT)_per_s": 5.4}}}, "species": [{"species": "Rh(OAc)3", "name": "tris(acetato)rhodium", "formula": "C6H9O6Rh", "spin": "singlet", "spins_tried": ["singlet", "triplet", "quintet"], "starts_relaxed": {"by the learned potential": 46, "by DFT, until clearly higher": 3}, "in_PBE0-D3(BJ)": {"bonds_to_the_centre": [{"ligand": "OAc", "count": 3, "binds": "by 2 of its 2 possible donor atoms", "distances_Å": {"Rh–O": [2.041, 2.042]}, "sum_of_those_bonds'_orders": 0.83, "ligand's_intrinsic_charge_e": -0.39}], "angles_degrees": {"O–Rh–O": [64, 87, 88, 105, 165]}, "centre's_charge_e": {"intrinsic": 1.17, "Bader": 1.41}, "dipole_moment_D": 0.14, "highest_filled_level_eV": -7.24, "orbital_gap_eV": 5.6, "zero_point_energy_kJ_per_mol": 412.3, "entropy_at_298_K_J_per_mol_K": 497, "strongest_harmonic_infrared_bands_[cm⁻¹,km/mol]": [[711, 298], [1444, 176], [1540, 975], [1550, 220], [1573, 145]], "atoms_Å": "Rh 0.000 0.000 0.000; O 1.552 -0.962 -0.913; C 1.570 -0.072 -1.816; C 2.563 -0.099 -2.919; O 0.710 0.853 -1.713; H 2.783 -1.128 -3.197; H 3.487 0.364 -2.566; H 2.193 0.464 -3.773; O -0.205 -0.922 1.809; C 0.774 -0.255 2.260; C 1.275 -0.437 3.645; O 1.318 0.560 1.456; H 1.614 0.517 4.045; H 0.498 -0.868 4.273; H 2.128 -1.118 3.621; O -1.657 -0.544 -1.061; C -2.341 0.321 -0.436; C -3.795 0.493 -0.678; O -1.720 1.015 0.424; H -4.096 1.512 -0.445; H -4.338 -0.188 -0.019; H -4.037 0.240 -1.708"}}, {"species": "H2", "name": "hydrogen", "formula": "H2", "smiles": "[H][H]", "spin": "singlet"}, {"species": "RhH(OAc)2", "name": "bis(acetato)hydridorhodium", "formula": "C4H7O4Rh", "spin": "singlet", "spins_tried": ["singlet", "triplet", "quintet"], "starts_relaxed": {"by the learned potential": 46, "by DFT, until clearly higher": 4}, "in_PBE0-D3(BJ)": {"bonds_to_the_centre": [{"ligand": "H", "count": 1, "distances_Å": {"Rh–H": 1.489}, "bond_order": 0.92, "relaxed_force_constant_N_per_m": 323, "ligand's_intrinsic_charge_e": 0.04}, {"ligand": "OAc", "count": 2, "binds": "by 2 of its 2 possible donor atoms", "distances_Å": {"Rh–O": [2.048, 2.048]}, "sum_of_those_bonds'_orders": 0.79, "ligand's_intrinsic_charge_e": -0.43}], "angles_degrees": {"H–Rh–O": [91], "O–Rh–O": [63, 117, 178]}, "centre's_charge_e": {"intrinsic": 0.83, "Bader": 1.0}, "dipole_moment_D": 0.58, "highest_filled_level_eV": -7.15, "orbital_gap_eV": 5.61, "zero_point_energy_kJ_per_mol": 294.7, "entropy_at_298_K_J_per_mol_K": 417, "strongest_harmonic_infrared_bands_[cm⁻¹,km/mol]": [[422, 131], [716, 122], [1444, 131], [1539, 695], [1556, 277]], "atoms_Å": "Rh 0.000 0.000 0.000; H -1.086 0.619 -0.809; O -0.872 0.647 1.737; C -1.529 -0.435 1.815; C -2.487 -0.692 2.919; O -1.336 -1.275 0.886; H -2.559 -1.760 3.115; H -2.188 -0.149 3.813; H -3.473 -0.333 2.612; O 1.391 1.244 -0.846; C 1.604 0.391 -1.759; C 2.574 0.641 -2.855; O 0.926 -0.679 -1.696; H 3.392 1.264 -2.497; H 2.945 -0.300 -3.255; H 2.061 1.180 -3.655"}}, {"species": "AcOH", "name": "acetic acid", "formula": "C2H4O2", "smiles": "CC(=O)O", "spin": "singlet"}], "run_times": ["search over shapes, conformers and spins, with the learned potential OrbMol-v2, 4 runs (2 to 22 atoms): 10 to 171 s each on 4 vCPUs (AMD EPYC).", "PBE0-D3(BJ) relaxations and vibrations, in the DFT code (22 atoms): 448 s on 16 vCPUs (AMD EPYC).", "single points in four functionals, with PBE0's charges and bond orders, in the DFT code, 2 runs (22 to 24 atoms): 401 to 436 s each on 16 vCPUs (AMD EPYC).", "PBE0-D3(BJ) relaxations and vibrations, in the DFT code, 2 runs (2 to 8 atoms): 3 to 30 s each on 4 vCPUs (AMD EPYC).", "single points in four functionals, with PBE0's charges and bond orders, in the DFT code, 2 runs (2 to 8 atoms): 10 to 25 s each on 4 vCPUs (AMD EPYC).", "PBE0-D3(BJ) relaxations and vibrations, in the DFT code (16 atoms): 366 s on 8 vCPUs (AMD EPYC).", "single points in four functionals, with PBE0's charges and bond orders, in the DFT code (16 atoms): 327 s on 8 vCPUs (AMD EPYC).", "PBE0 single points without and with spin–orbit coupling, in the DFT code, 3 runs (16 to 24 atoms): 22 to 55 s each on 8 vCPUs (AMD EPYC).", "CCSD(T) in a triple-zeta basis, and MP2 in a quadruple-zeta one, in the DFT code, 2 runs (22 to 24 atoms): 48 to 61 s each on one H200.", "PBE0 single points without and with spin–orbit coupling, in the DFT code, 2 runs (2 to 8 atoms): 3 to 4 s each on 4 vCPUs (AMD EPYC).", "CCSD(T) in a triple-zeta basis, and MP2 in a quadruple-zeta one, in the DFT code (2 atoms): 3 s on 4 vCPUs (AMD EPYC).", "CCSD(T) in a triple-zeta basis, and MP2 in a quadruple-zeta one, in the DFT code (16 atoms): 520 s on 16 vCPUs (AMD EPYC).", "CCSD(T) in a triple-zeta basis, and MP2 in a quadruple-zeta one, in the DFT code (8 atoms): 10 s on 8 vCPUs (AMD EPYC).", "search for the saddle point, with the learned potential OrbMol-v2 (24 atoms): 495 s on 4 vCPUs (AMD EPYC).", "PBE0-D3(BJ) saddle search and vibrations, in the DFT code (24 atoms): 279 s on 16 vCPUs (AMD EPYC)."]}